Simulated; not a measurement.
{"formula": "Sr2Ni3Zn2", "space_group": "C2/m", "property": "electric field gradients and quadrupole couplings", "method": {"name": "r²SCAN", "program": "our DFT code", "known_error": "In our tests on 74 crystals, 83 quadrupole couplings of various elements lay typically 10% from the measured ones, and within 25% four times in five, though small ones can be far off."}, "notes": ["The gradients are for atoms at rest. Vzz is the tensor's principal value of largest size. A coupling is the size of eQVzz/h, for the isotope's tabulated quadrupole moment Q (Stone, IAEA, INDC(NDS)-0833, 2021). A site's number counts its element's sites in the structure's order."], "caution": "Some of these results are doubtful; see the notes after them.", "values": {"sites": {"Sr": {"Vzz_1e21_V_per_m2": -4.7, "asymmetry": 0.4, "isotope": "87Sr", "quadrupole_coupling_size_MHz": 34.7, "highest_NQR_line_MHz": 5.7}, "Ni1": {"Vzz_1e21_V_per_m2": 0.73, "asymmetry": 0.73, "isotope": "61Ni", "quadrupole_coupling_size_MHz": 2.87, "highest_NQR_line_MHz": 1.55}, "Ni2": {"Vzz_1e21_V_per_m2": 2.31, "asymmetry": 0.8, "isotope": "61Ni", "quadrupole_coupling_size_MHz": 9.04, "highest_NQR_line_MHz": 4.98}, "Zn": {"Vzz_1e21_V_per_m2": -7.5, "asymmetry": 0.81, "Vzz_axis": "along b", "isotope": "67Zn", "quadrupole_coupling_size_MHz": 22.1, "highest_NQR_line_MHz": 6.04}}}, "structure": {"cell": {"a": 11.164, "b": 4.094, "c": 6.531, "beta": 103.16}, "sites": [["Sr", "4i", 0.3245, 0, 0.2881], ["Ni", "2a", 0, 0, 0], ["Ni", "4i", 0.0485, 0, 0.3653], ["Zn", "4i", 0.418, 0, 0.816]], "relaxed_in": "r²SCAN", "starting_structure": "a calculated one from the Alexandria database"}, "ground_state": {"method": "r²SCAN", "program": "our DFT code", "energy_above_hull_meV_per_atom": 55, "magnetic_order": "none"}, "notes_on_the_results": {"notes": ["The gradient at Ni1 and Ni2 is less sure than the known error says. In our repeats of gradients over 0.3 × 10²¹ V/m² that passed our other checks, our DFT code's and VASP's sizes differed by over a quarter at 17 of 48 sites of Ni and 12 of 44 of Ir, against 4% of all others.", "At Sr, Ni1 and Ni2, a coarser mesh of k-points may change the gradient by up to a quarter, or by 0.04 × 10²¹ V/m² where it is small.", "Where the asymmetry is near 1, Vzz's sign and axis say little."]}, "run_times": {"this_property": ["Our DFT code, r²SCAN single point with electric field gradients, 2 runs (7 atoms): 24 s (1,470 k-points) and 42 s (2,880 k-points) on 16 vCPUs (AMD EPYC)."]}}